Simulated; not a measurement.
{"formula": "NiTi2S4", "space_group": "Fd-3m", "property": "relaxed structure and formation energy", "method": {"name": "r²SCAN", "program": "dft", "known_error": "On compounds other than oxides and halides in our tests, it missed measured formation enthalpies by 0.06 eV per atom and volumes by 1.6% on average. Its competing phases and elements may have used any of our builds. Put on one zero, their energies agreed within 0.13 meV per atom in nine of ten, but about one magnetic run in fifty ended in another state."}, "notes": ["A learned potential took the relaxation's first steps, and DFT finished it. No distortion of lower symmetry was looked for, except any that an order of spins or orbitals brings, so the crystal may be unstable against one.", "The hull is built from a list of measured and predicted phases of these elements, in the same method. Most of those were relaxed by a learned potential and then loosely by DFT, which in a few left the potential's cell as it was.", "In our tests the cohesive energies of 22 transition metals missed by 0.4 eV per atom on average, and a compound carries its elements' errors in proportion."], "caution": "Some of these results are doubtful; see the notes after them.", "structure": {"origin_choice": 2, "cell": {"a": 9.857}, "sites": [["Ni", "8a", 0.125, 0.125, 0.125], ["Ti", "16d", 0.5, 0.5, 0.5], ["S", "32e", 0.2522, 0.2522, 0.2522]], "relaxed_in": "r²SCAN", "before_relaxation": {"source": "a calculated one from the Alexandria database", "space_group": "Fd-3m", "origin_choice": 2, "cell": {"a": 9.896}, "sites": [["Ni", "8a", 0.125, 0.125, 0.125], ["Ti", "16d", 0.5, 0.5, 0.5], ["S", "32e", 0.2523, 0.2523, 0.2523]]}}, "values": {"formation_energy_eV_per_atom": -1.338, "energy_above_hull_meV_per_atom": 0, "cohesive_energy_eV_per_atom": 5.03, "band_gap_eV": 0.0, "states_at_fermi_level_per_eV_per_atom": 0.25, "unenhanced_sommerfeld_coefficient_mJ_per_K2_per_mol_of_atoms": 0.59, "density_g_per_cm3": 3.92, "volume_Å3_per_atom": 17.1, "magnetic_order": "none", "dimensions_of_bonding": 3, "is_polar": false, "nearest_neighbours_Å": {"Ni–S": 2.17, "Ti–S": 2.44}, "neighbours": {"Ni": "4 S at 2.17 Å [NiS₄ tetrahedron]", "Ti": "6 S at 2.44 Å [TiS₆ octahedron]", "S": "1 Ni at 2.17 Å and 3 Ti at 2.44 Å"}, "shortest_distances_of_other_pairs_Å": {"Ti–Ti": 3.49}, "lowest_mixture_of_other_formulas": [{"formula": "NiTi3S6", "space_group": "R-3", "share_of_atoms": 0.714, "formation_energy_eV_per_atom": -1.395, "structure_is_from": "the Materials Project"}, {"formula": "NiTiS2", "space_group": "Pnma", "share_of_atoms": 0.286, "formation_energy_eV_per_atom": -1.189, "structure_is_by_analogy": true}], "energy_above_that_mixture_meV_per_atom": -2}, "notes_on_the_results": {"notes": ["The states at the Fermi level are averaged over about 0.1 eV. Its bands overlap so little that this average may be what gives it most of them, so they and the Sommerfeld coefficient are only rough.", "Through its 4 S, Ni shares corners with 12 Ti. Through its 6 S, Ti shares edges with 6 Ti, and corners with 6 Ni.", "The formation energy is relative to ferromagnetic fcc Ni, ω-Ti (lower in r²SCAN than its usual form) and orthorhombic S₈.", "Another structure of this formula, one built by analogy with a form of NiZr₂S₄, in space group Cm, lies 4 meV per atom below the crystal, which counts as a tie, and has nearly the same volume.", "Another structure of this formula, one from the Materials Project in space group C2/m, lies 4 meV per atom above the crystal, which counts as a tie, and its volume is about 5% smaller.", "No lower state came from starting with parallel or opposed spins.", "It has no gap, as the valence and conduction bands overlap, by at least 0.08 eV."]}, "run_times": {"relaxation_and_ground_state": ["The learned potential PET-OMat, first guess at the structure, which DFT may not use (14 atoms): 7 s on 4 vCPUs (AMD EPYC).", "r²SCAN single point, 8 runs (14 atoms): from 8 s (5×5×5 k-mesh, light settings) to 18 s (5×5×5 k-mesh, spin-polarised, light settings) on 4 vCPUs (Intel Xeon), summing to 1.7 min.", "r²SCAN single point, 2 runs (28 atoms, 64 k-points, spin-polarised, light settings): 19 to 32 s each on 16 vCPUs.", "r²SCAN relaxation (14 atoms, 5×5×5 k-mesh, 5 steps): 15 s on 4 vCPUs (Intel Xeon).", "r²SCAN relaxation (14 atoms, 6×6×6 k-mesh, 2 steps): 7 s on 16 vCPUs (Intel Xeon).", "r²SCAN single point with band energies, 3 runs (14 atoms, 6×6×6 k-mesh): from 19 s (bands at 26 k-points) to 24 s (bands at 35 k-points) on 4 vCPUs (Intel Xeon), summing to 66 s.", "r²SCAN single point with band energies (14 atoms, 6×6×6 k-mesh, bands at 134 k-points): 12 s on 16 vCPUs (Intel Xeon).", "Together these used 31 vCPU-minutes."]}}